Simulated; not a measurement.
{"fragment": "Cu", "formula": "Cu", "covered_by": "CH3*, 10 in the cell, or 6.8 a nm²", "face": "θ-CuAl₂(001)", "about": "Part of a network of reactions for the thermal atomic layer deposition of CuAl2 on itself. The slab was cut from the crystal at rev-vdW-DF2's lattice (a = 6.044, c = 4.870 Å), and is 7.1 Å thick, with its lowest 55% of atoms held and Al outermost. In rev-vdW-DF2 it had the lowest surface energy of 29 endings of 9 low-index faces that aren't polar, each in its smallest cell, at chemical potentials midway between those of the film's equilibria with its two neighbouring solids. In rev-vdW-DF2's tests of this slab with Cl, CO and an adatom, a finer k-mesh than the energies' moved an energy of adsorption by up to 0.07 eV (5.8%), a wider cell (where the site was the same) by 0.02 eV (1.8%), and more held layers by 0.10 eV (8.0%), where the percentages are of those energies' mean size. The film is taken to be this form of the crystal, though it may grow in another, or be amorphous.", "method": "Plane-wave PAW DFT in our DFT code. rev-vdW-DF2 made the structures and vibrations, from starts that learned potentials proposed, and r²SCAN+rVV10, optB88-vdW and RPBE are single points on those structures. optB88-vdW is close kin to rev-vdW-DF2, so their agreement shows little. RPBE has no dispersion, so it binds large fragments too weakly, to the slab and to each other. A star marks what is adsorbed. Energies are electronic, with no zero-point energy unless they say so. PET-MAD ran with D3 dispersion. The slab is Al64Cu24, with its lowest 48 atoms held, in a cell of 1.46 nm² by 22.5 Å, with a dipole correction. Its k-mesh is 3×3 for structures and 3×3 for energies, which are extrapolated from a Gaussian smearing of 0.2 eV. Each energy had a search for lower electronic states. rev-vdW-DF2's also tested for a magnet, and the other methods have spin only where it found one. In a bond or a structure the slab's atoms are marked (s) and the layer's (l), and z is from the slab's highest atom under the layer alone. Atoms count as bonded within 1.22 times the sum of their covalent radii plus 0.1 Å, and hollows of different stacking aren't told apart. Wavenumbers are with the slab held still, so by the reduced mass the stretch of a bond to one of its atoms is too low, by up to about half where that atom is much the lighter. The layer is held still too, so the stretch of a heavy atom's bond to one of its light atoms can be several times too low. The layer's copies are spectators, and whatever the equation names is added to them. Every structure has that same count, which stay whole on the slab but are arranged anew, and its energy is taken against the layer alone, as its own search arranged it, which needn't be the lowest way. What is added can squeeze the spectators into the rest of a small cell, which can cost more than on a wide face at this coverage. Only a metal atom that is added, bare or in a complex, may bond to spectators, and not if one of its ligands is their like. Any other bond to one counts as another species, and so as another step. Whether such a layer would form, or last at a process's temperature, isn't tested here.", "the_layer_alone_in_rev-vdW-DF2": {"copies_by_their_bonds": {"C to 1 Al": 10}, "it_rebuilds_the_face": "It moves atoms of the slab by up to about 0.9 Å."}, "known_errors": ["Against 9 binding energies of H, O and small molecules on Ru, Rh and Ir, derived from measurements, the mean absolute error was 0.33 eV (29% of the mean size) in rev-vdW-DF2, 0.49 (43%) in r²SCAN+rVV10, 0.33 (29%) in optB88-vdW and 0.29 (25%) in RPBE. In rev-vdW-DF2, all of them were too strong. RPBE's error is mostly that of NH₃ and two alkanes, which it binds too weakly or not at all. In rev-vdW-DF2, 7 differences between them of over 0.2 eV (0.61 on average) were 25% off, and 100% had the right sign. So rev-vdW-DF2 missed our pass mark (0.2 eV and 25%, with differences under 50% off and 85% right in sign). Trends between faces are barely tested. No measured case had a halogen, a precursor or a large ligand, or was on Mo or a compound.", "That check is of clean faces. Among spectators only two values were checked, water's binding among O on Ru and CO's barrier to burning among O on Rh (with 0.44 of a layer, against the measured 0.5), and the mean absolute error was 0.18 eV (20% of the mean size) in rev-vdW-DF2, 0.33 (37%) in r²SCAN+rVV10, 0.18 (21%) in optB88-vdW and 0.27 (30%) in RPBE. These are too few for a pass.", "A lower arrangement may exist. A fragment that is no step's reactant has seldom had such a start.", "Of 161 random states and tops on covered faces, a search twice as long from another seed found one lower by over 0.1 eV for 29 (18%), by 1.12 eV at most, and only a higher one for 25. It found one for 1 of the 2 that had none.", "In 14 random cases with no spin in the narrower cells, VASP's r²SCAN+rVV10 gave the saddles' heights over their two ends within 0.008 eV of this program's on average (1.0% of their mean size), and 0.04 eV at worst."], "search": "The learned potential PET-MAD relaxed 64 starts, and then 32 changes to the lowest. Some were set aside, as one of the slab's atoms left its site (1 start). Another learned potential relaxed the lowest again. DFT relaxed 5 of the proposed structures.", "reaction": "Cu(solid) → Cu*", "its_energy_eV": {"covered": {"rev-vdW-DF2": -0.01, "r²SCAN+rVV10": -0.1, "optB88-vdW": -0.01, "RPBE": 0.0, "range": "0.10 eV, of values near zero (0.09 eV without RPBE)", "signs": "too near zero to tell"}, "clean": {"rev-vdW-DF2": 0.4, "r²SCAN+rVV10": 0.4, "optB88-vdW": 0.36, "RPBE": 0.32}}, "rise_from_the_clean_face_eV": {"rev-vdW-DF2": -0.41, "r²SCAN+rVV10": -0.5, "optB88-vdW": -0.37, "RPBE": -0.32, "range": "0.18 eV, 45% of their mean size (0.13 eV without RPBE)", "signs": "agree"}, "in_rev-vdW-DF2": {"bonded": "Cu to 6 Al and 2 Cu", "bonded_on_the_clean_face": "Cu to 4 Al and 2 Cu", "bonds_to_the_slab_Å": {"Cu1–Al(s)": [2.35, 2.44, 2.44, 2.5, 2.58, 2.66], "Cu1–Cu(s)": [2.75, 2.78]}, "bader_charge_e": -1.61, "work_function_eV": {"the_layer_alone": 4.59, "with_it": 4.56}, "wavenumbers_cm-1": "119 150 205", "to_the_nearest_spectators_Å": ["Cu1–C(l) 3.78", "Cu1–C(l) 3.78", "Cu1–C(l) 4.11"], "structure_Å": "Cu1 0.00 0.00 -0.93; Al(s) 1.27 -1.23 -2.80; Al(s) -0.68 0.72 -3.06; Cu(s) -2.68 -0.30 -1.48; Cu(s) 0.33 2.71 -1.47; Al(s) -1.89 1.86 -0.65; Al(s) -1.30 -1.68 0.27; Al(s) 1.68 1.30 0.28; Al(s) 1.68 -1.64 -0.08; C(l) 1.46 1.41 2.26; C(l) -1.30 -1.56 2.26; C(l) 2.41 -2.00 1.72"}, "doubts": ["Some of these results are doubtful; see the notes after them."], "notes_on_the_results": {"doubts": ["Cu*, with the layer, moves an atom of the slab by about 1.15 Å, so it doesn't simply lie on the face as that was cut.", "Cu* has an atom of Cu sunk below the slab's outer ones. Sites under a face weren't sought, so another face's or fragment's may have been missed.", "Cu* on the clean face moves distant atoms of the slab by up to 0.63 Å, so its energy may include a change of the face itself."]}, "run_times": ["a search for a fragment's layers with the learned potential PET-MAD (168 atoms): 4,429 s on 16 vCPUs (AMD EPYC).", "anneals by molecular dynamics, and relaxations with a learned potential, and not DFT (128 atoms): 102 s on one shared H100.", "relaxations with a learned potential, and not DFT, 2 runs (128 to 129 atoms): 1 to 2 s each on one shared H100.", "rev-vdW-DF2 relaxation of a slab in our DFT code, 5 runs (128 atoms): 74 to 235 s each on 16 vCPUs (AMD EPYC).", "rev-vdW-DF2 single point on a slab in our DFT code, with a search for lower electronic states, 4 runs (128 to 129 atoms): 64 to 369 s each on 16 vCPUs (AMD EPYC, Intel Xeon).", "a search for a fragment's poses with the learned potential PET-MAD (89 atoms): 110 s on 16 vCPUs (AMD EPYC).", "a search for a fragment's poses among spectators with the learned potential PET-MAD (129 atoms): 897 s on 16 vCPUs (Intel Xeon).", "rev-vdW-DF2 relaxation of a slab in our DFT code, 5 runs (129 atoms): 112 to 321 s each on 32 vCPUs (Intel Xeon).", "r²SCAN+rVV10 single point on a slab in our DFT code, with a search for lower electronic states, 2 runs (128 to 129 atoms): 112 to 131 s each on 16 vCPUs (AMD EPYC).", "optB88-vdW single point on a slab in our DFT code, with a search for lower electronic states, 2 runs (128 to 129 atoms): 48 to 55 s each on 16 vCPUs (AMD EPYC).", "RPBE single point on a slab in our DFT code, with a search for lower electronic states, 2 runs (128 to 129 atoms): 34 to 103 s each on 16 vCPUs (AMD EPYC, Intel Xeon).", "rev-vdW-DF2 force constants of an adsorbate by finite differences in our DFT code (129 atoms): 151 s on 16 vCPUs (AMD EPYC)."]}